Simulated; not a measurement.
{"formula": "La2Ta3O8S2", "space_group": "Pnnm", "property": "lattice thermal conductivity", "of": {"temperature_K": 600}, "method": {"name": "the phonons' Boltzmann equation with three-phonon, four-phonon and isotope scattering, and wave-like tunnelling between branches, on forces from r²SCAN", "program": "The DFT code, phono3py 4.13 and FourPhonon 1.3, with our own scripts for the force constants", "known_error": "In our test of r²SCAN near 300 K on 7 crystals with such strongly damped phonons, it was typically a factor of 1.4 from the measured value, and mostly too low."}, "notes": ["The crystal is taken as perfectly ordered, and any mixing of its elements on one kind of site, as in a solid solution, would usually lower the conductivity, and greatly if their masses differ widely.", "The conductivity is a mean over directions, for the perfect lattice as it is at 0 K, whether or not that survives to this temperature.", "The force constants were fitted to the forces in 36 randomly displaced supercells, with Born charges found by perturbation theory with r²SCAN.", "The strongest bonds set the cubic forces' share, which says little of a loosely held atom.", "The carriers' medians are weighted by the heat that each mode carries, and that of the free path needn't be the product of the other two. These medians follow whichever modes still carry the heat, so more scattering can raise them.", "Branches are counted from the lowest at each wavevector.", "The phonons' mesh has 75 wavevectors, and a listed mode's share of the heat is that of all its equivalent wavevectors together. The modes nearest Γ also stand for the longer waves that the mesh misses, so their shares, and those of the lowest frequencies, depend on the mesh.", "Tunnelling between branches is in the conductivity, and is left out of the shares of the heat and of the medians.", "An element's sites are numbered in the order in which the structure lists them.", "Wavevectors q are in the reciprocal axes of the conventional cell.", "The values leave out spin–orbit coupling.", "The remaining notes are on the crystal's structure and ground state.", "The gap in r²SCAN is typically 20 to 30% too narrow, by our tests."], "caution": "Some of these results are doubtful; see the notes after them.", "structure": {"cell": {"a": 9.893, "b": 11.83, "c": 7.657}, "sites": [["La", "4g", 0.2055, 0.3353, 0], ["La", "4g", 0.2713, 0.8449, 0], ["Ta", "4e", 0, 0, 0.287], ["Ta", "8h", 0.1365, 0.5809, 0.2502], ["O", "4g", 0.1332, 0.554, 0], ["O", "4g", 0.3493, 0.0498, 0], ["O", "8h", 0.0558, 0.3976, 0.2559], ["O", "8h", 0.1969, 0.9756, 0.2656], ["O", "8h", 0.2129, 0.7226, 0.25], ["S", "4g", 0.0195, 0.1327, 0], ["S", "4g", 0.4822, 0.6536, 0]], "relaxed_in": "r²SCAN", "starting_structure": "a calculated one from the Materials Project"}, "values": {"conductivity_W_per_m_K": 2.5, "conductivity_by_axis_W_per_m_K": {"a": 2.5, "b": 1.7, "c": 3.3}, "isotopically_pure_conductivity_W_per_m_K": 2.6, "conductivity_in_100_nm_grains_W_per_m_K": 2.1, "conductivity_by_axis_within_one_100_nm_grain_W_per_m_K": {"a": 1.9, "b": 1.4, "c": 3.0}, "frequency_below_which_heat_is_carried_in_100_nm_grains_cm-1": {"50%": 57, "90%": 346}, "percent_of_heat_by_the_lowest_three_branches_in_100_nm_grains": 52, "lattice_thermal_diffusivity_mm2_per_s": 0.98, "isochoric_heat_capacity_MJ_per_m3_K": 2.6, "heat_carriers": {"median_free_path_nm": 22, "median_speed_km_per_s": 2.6, "median_lifetime_ps": 7.5, "percent_of_heat_capacity_that_carries_half_the_heat": 0.49}, "frequency_below_which_heat_is_carried_cm-1": {"50%": 47, "90%": 241}, "percent_of_heat_by_frequency_cm-1": {"0 to 50": 50, "50 to 100": 26, "100 to 150": 10, "150 to 200": 3, "200 to 250": 1, "250 to 300": 2, "300 to 350": 1, "350 to 400": 1, "400 to 450": 1, "450 to 500": 0, "over 500": 5}, "percent_of_heat_by_branch": {"1": 23, "2": 24, "3": 15, "4": 2, "5": 5, "6": 1, "7 to 180": 30}, "modes_that_carry_the_most_heat": [{"branch": 2, "at": "q = (1/5, 0, 0)", "equivalent_wavevectors": 2, "frequency_cm-1": 21, "speed_km_per_s": 3.0, "lifetime_ps": 59, "percent_of_heat": 4.8}, {"branch": 3, "at": "q = (1/5, 0, 0)", "equivalent_wavevectors": 2, "frequency_cm-1": 40, "speed_km_per_s": 5.6, "lifetime_ps": 16, "percent_of_heat": 4.7}, {"branch": 3, "at": "q = (0, 1/3, 0)", "equivalent_wavevectors": 2, "frequency_cm-1": 44, "speed_km_per_s": 4.3, "lifetime_ps": 13, "percent_of_heat": 3.7}, {"branch": 1, "at": "q = (0, 0, 1/5)", "equivalent_wavevectors": 2, "frequency_cm-1": 26, "speed_km_per_s": 2.8, "lifetime_ps": 31, "percent_of_heat": 3.3}, {"branch": 5, "at": "q = (1/5, 1/3, 0)", "equivalent_wavevectors": 4, "frequency_cm-1": 57, "speed_km_per_s": 4.3, "lifetime_ps": 7.5, "percent_of_heat": 3.2}, {"branch": 2, "at": "q = (1/5, 1/3, 0)", "equivalent_wavevectors": 4, "frequency_cm-1": 35, "speed_km_per_s": 2.7, "lifetime_ps": 18, "percent_of_heat": 3.1}, {"branch": 2, "at": "q = (0, 1/3, 0)", "equivalent_wavevectors": 2, "frequency_cm-1": 28, "speed_km_per_s": 2.8, "lifetime_ps": 24, "percent_of_heat": 2.9}, {"branch": 1, "at": "q = (1/5, 0, 1/5)", "equivalent_wavevectors": 4, "frequency_cm-1": 32, "speed_km_per_s": 2.9, "lifetime_ps": 15, "percent_of_heat": 2.6}], "heat_capacity_weighted_anharmonic_linewidth_percent_of_frequency": 4.5, "cubic_forces_at_classical_thermal_displacements_percent_of_harmonic": 21, "four_phonon_percent_of_heat_carrying_phonons_scattering": 7, "tunnelling_percent_of_conductivity": 28}, "ground_state": {"method": "r²SCAN", "program": "dft", "energy_above_hull_meV_per_atom": 0, "magnetic_order": "none"}, "notes_on_the_results": {"notes": ["The conductivity would be 6% higher without four-phonon scattering, and unchanged in the relaxation-time approximation.", "Our own correction for the longest sound waves, which phono3py's mesh samples poorly, gives 13% of the conductivity.", "The grains' walls are taken to scatter every phonon. The conductivity in grains includes 0.72 W/(m K) of tunnelling, which was calculated again with the walls' scattering added to the modes' widths. The values by axis within one grain include tunnelling.", "Tunnelling isn't calculated again for the mean values without four-phonon scattering and with one isotope of each element, but is held at 0.72 W/(m K).", "By the fitted force constants, the lowest optical mode at Γ is 58 cm⁻¹, moving the atoms mostly along c, with 80% of its kinetic energy on Ta (66% on Ta1 and 14% on Ta2); and the lowest mode of the waves that double the cell, at q = (0, 1/2, 0), is 36 cm⁻¹, moving the atoms mostly along a, with 54% of its kinetic energy on Ta (36% on Ta2 and 17% on Ta1), 29% on La (15% on La1 and 14% on La2) and 11% on O. Under 40 cm⁻¹ the fit can be off by tens of cm⁻¹, and can hide a weak instability. A mode can be low because its atoms are heavy, so these shares needn't show which atom is held most loosely.", "At 600 K its phonons are strongly damped. Heat then also shifts their frequencies, which is left out, and can change the value by a third or more.", "A separate calculation of its harmonic spectrum, by frozen waves, found no imaginary mode at its own wavevectors."]}, "run_times": {"this_property": ["Drawing of randomly displaced supercells: 6 s on 4 vCPUs (Intel Xeon).", "r²SCAN single point, 40 runs: from 46 s (180 atoms, 4 k-points) to 4.9 min (300 atoms, 2×2×2 k-mesh) on 16 vCPUs, summing to 64 min.", "r²SCAN DFPT permittivity and Born charges with their ground state (60 atoms, 24 k-points, further k-points of its own for the field's response): 3.2 min on 16 vCPUs (AMD EPYC).", "phono3py and FourPhonon, phonon Boltzmann transport with three-phonon scattering and randomly sampled four-phonon processes, after a fit of force constants to given forces (60 atoms, 75 three-phonon q-points): 15 min on 16 vCPUs (Intel Xeon).", "Together these used 22 vCPU-hours."]}}